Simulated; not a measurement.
{"formula": "K4TlPu3O12", "space_group": "Fmmm", "property": "magnetic ground state among collinear orders", "method": {"name": "r²SCAN", "program": "dft", "known_error": "On compounds of Ce, Yb and the actinides in our tests, it told rightly whether a magnet has a net moment or is an antiferromagnet in 29 of 41, and gave moments to 30 of 43 that have no magnetic order."}, "notes": ["The moments are spins alone, and a site's is that within a sphere whose radius is about 0.4 of its atom's shortest bond.", "A label such as Pu1 counts that element's sites, in the structure's order.", "The values with spin–orbit coupling rest on a further run, with no atom moved and the spins started along c. All the others leave it out. A small change in an actinide's spin doesn't show that the coupling matters little.", "A partly filled 5f shell has several states in r²SCAN, and a calculation can end in one that is up to 0.1 eV per atom above the lowest, with another gap and another ranking of the magnetic orders. An order of the 5f electrons can distort a crystal far more here than it really does: in our tests it strained a cubic one by 3.5%.", "The moments on plutonium are the spins alone, without the orbital moment, which opposes the spin and is usually as large or larger. The real moments on plutonium, and their order, may be quite different, or they may vanish.", "r²SCAN puts the filled 5f levels of plutonium too high and the empty ones too low, so the real gap may be much wider than r²SCAN's, as it was by 1.5 to 2 eV in our tests of three dioxides.", "With spin–orbit coupling a gap in r²SCAN is usually too narrow, so it needn't be nearer the real one than the gap without."], "caution": "Some of these results are doubtful; see the notes after them.", "structure": {"cell": {"a": 8.717, "b": 12.163, "c": 12.482}, "sites": [["K", "8d", 0.25, 0, 0.25], ["K", "8e", 0.25, 0.25, 0], ["Tl", "4a", 0, 0, 0], ["Pu", "4b", 0, 0, 0.5], ["Pu", "8c", 0, 0.25, 0.25], ["O", "8f", 0.25, 0.25, 0.25], ["O", "8g", 0.2879, 0, 0], ["O", "16m", 0, 0.1234, 0.3821], ["O", "16m", 0, 0.1371, 0.1531]], "relaxed_in": "r²SCAN", "starting_structure": "a calculated one from the Alexandria database"}, "values": {"magnetic_order": "antiferromagnetic", "kind_of_order_is_decided_in_this_method": true, "net_moment_μB_per_formula_unit": 0.0, "site_moments_μB": {"Pu1": [1.06, -1.06], "Pu2": [1.77, -1.77], "O1": [0.08, -0.08], "O3": [0.08, -0.08, 0.03, -0.03], "O2": [0.05, -0.05], "O4": [0.09, -0.09]}, "with_spin_orbit": {"sizes_of_spin_moments_μB": {"Pu": {"from": 0.98, "to": 1.58}}}, "without_it_on_the_same_k_points": {"sizes_of_spin_moments_μB": {"Pu": {"from": 1.06, "to": 1.77}}}, "list_of_orders_from_another_structure_or_filling": [{"order": "parallel spins", "energy_meV_per_magnetic_atom": 0}, {"order": "the ground state's order (spins opposed in 1/3 of the Pu–Pu pairs at 4.35 Å and half at 6.16 Å)", "energy_meV_per_magnetic_atom": 6.7}, {"order": "spins opposed in 1/3 of the Pu–Pu pairs at 4.35 Å and 2/3 at 6.16 Å", "energy_meV_per_magnetic_atom": 17.5}, {"order": "spins opposed in all of the Pu–Pu pairs at 4.35 Å and none at 6.16 Å", "energy_meV_per_magnetic_atom": 27}]}, "ground_state": {"method": "r²SCAN", "program": "dft", "energy_above_hull_meV_per_atom": 41}, "notes_on_the_results": {"notes": ["By their coarse meshes of k-points, the list's energies can be several meV off.", "The runs in the list of orders had another structure, spin state or filling of the orbitals than the ground state, so their energies don't measure the coupling of its spins.", "The crystal's relaxation began in space group Im-3m with 20 atoms in the primitive cell, and didn't keep that symmetry.", "Spins are opposed in half of the Pu1–Pu2 pairs at 4.36 Å and in none of the Pu2–Pu2 pairs at 4.36 Å. The spins form (001) layers 3.1 Å apart, two up and two down. In the usual cubic axes of the undistorted crystal, they are (110) layers. The pairs that O bridges at over 140° are Pu–O–Pu at 4.36 Å (177 to 180°), 1/3 opposed.", "This is the lowest state found from 14 collinear starts. The list's distances and energies, per Pu, are from rougher runs with fewer k-points, on the structure to which parallel spins first relaxed. With the two compared states relaxed and with the full k-points, this state lies 2.6 meV per Pu below parallel spins. The list leaves out further states, from +31 up.", "Parallel spins gain 70 meV per Pu on leaving the crystal's symmetry, under which the electrons share a degenerate level's orbitals equally. That comes from filling some of those orbitals rather than others, together with the distortion, and mostly from the filling if the atoms hardly move. The comparison of the orders allows for it.", "Spin–orbit coupling, which the search of orders leaves out, splits an f shell's levels by itself, so the real crystal may gain nothing by distorting.", "The ground state's band edges weren't searched for again with spin–orbit coupling, so its gap with that may be too wide."]}}